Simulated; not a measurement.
{"film": "amorphous In–Ga–Zn oxide (In:Ga:Zn = 4:1:1)", "defect": "none", "method": "Plane-wave PAW DFT in VASP 6.6.1, with the potentials In_d, Ga_d_GW, Zn, O and H, at 450 eV, in a periodic amorphous cell of about 72 metal atoms, made self-consistent at the one k-point (¼, ¼, ¼). Each run begins with a rough one in PBEsol, which in a charged cell gives a BRMIX warning, as it starts from neutral atoms. Every run is a single point at a structure that r²SCAN relaxed in our DFT code, in a cell that a learned potential had quenched. The O K edge is the absorption of X-rays by one O's 1s electron, in the dipole approximation, as the mean of three polarisations. The cell is made self-consistent, without spin, with a whole 1s electron or half of one taken from that O and from the cell, in the meta-GGA r²SCAN or LAK. With that density held, the empty levels are found at four special k-points. A line's energy is its level, plus the cost in total energy of the whole hole in the same functional, plus one constant for each method, which puts crystalline ZnO's highest peak at 537.6 eV, the median of seven published spectra, which span 1.1 eV. Lines are Gaussians, 1 eV wide at half height, and there are no vibrations or excitations of a second electron. Everything is for 528 to 548 eV. The edge is where the cross-section first reaches 0.25 Mb, the mean energy is weighted by it, and a peak is a maximum that stands out by 3% of the highest. An initial-state shift is the depth of r²SCAN's 1s level with no hole, less the mean in the perfect cell. The O were drawn at random. In, Ga and Zn count as bonded to O within 2.65, 2.35 and 2.5 Å, and to H within 2.45, 2.2 and 2.25, and H to O within 1.3.", "film's_making": "The film is modelled by 7 cubic, periodic and stoichiometric cells of 174 atoms, with no surface and no hydrogen of their own. A learned potential cooled each from a melt, at 10 K/ps from 1,900 to 700 K, at no pressure. 1 more of this film's cells was dropped for beginning to crystallise. r²SCAN relaxed the cells to zero pressure, though a cube keeps a shear stress of about 1 GPa, and aged them: it put a vacancy (neutral, and +2) or a proton at each O, or a hydride beside each metal atom, relaxed, undid that and relaxed again, and kept any form that was over 0.04 eV lower with no O–O or metal–metal bond. A wider search can still find lower ones. A sputtered or ALD film isn't made so, and its structure may differ.", "known_errors": "At three sites in r²SCAN with a whole hole, a 3×3×3 mesh in place of the four k-points changed the cross-section by 1% on average, and moved the edge and peaks by at most 0.1 eV, though a faint peak can come or go. No larger cell was tried, and no second code has repeated a spectrum.", "lab_check": "Six measured peaks of crystalline β-Ga₂O₃, In₂O₃ and Mg(OH)₂ were compared with our nearest ones. On the scale that we had fixed beforehand, from the highest peaks of ZnO and MgO, r²SCAN's with a whole hole were 1.0 eV off on average, or 30% of the peaks' spacing, which misses our bar of 15%. That matched different peaks of MgO, so after seeing the spectra we set the scale here on ZnO alone. On it the miss is 0.5 eV (15%) with a whole hole in either functional, which is no fresh test. Half a hole does as well on the oxides, but gives no separate first peak in the hydroxide. The heights weren't checked, and we found no measured spectrum of a film like these or of a defect.", "series": "O K edges: perfect cells of amorphous In–Ga–Zn oxide (In:Ga:Zn = 4:1:1)", "cell": {"name": "cell 1", "atoms": "In48 Ga12 Zn12 O102", "side_Å": 13.16, "film's_density_g/cm³": 6.37}, "atoms": [{"O": "atom 121", "neighbours_(and_how_many_O_each_metal_has)": "Zn at 1.93 Å (4 O), Zn at 1.94 Å (4 O), In at 2.01 Å (5 O), Zn at 2.16 Å (5 O)", "initial-state_shift_in_r²SCAN_eV": -0.08, "cross-section_in_Mb_at_every_0.5_eV_from_528_eV": {"r²SCAN, whole hole": "0.00 0.00 0.00 0.00 0.01 0.04 0.11 0.21 0.31 0.39 0.56 0.83 1.02 0.97 0.74 0.62 0.61 0.63 0.69 0.74 0.70 0.63 0.63 0.70 0.71 0.63 0.53 0.45 0.41 0.41 0.42 0.40 0.39 0.40 0.42 0.46 0.45 0.46 0.49 0.49 0.47"}, "peaks_in_eV_(and_Mb)": {"r²SCAN, whole hole": "534.1 (1.04), 537.5 (0.74), 539.8 (0.72)", "r²SCAN, half a hole": "534.2 (1.04), 537.5 (0.88), 539.5 (0.87), 547.0 (0.56)", "LAK, whole hole": "533.8 (0.96), 537.3 (0.73), 539.7 (0.68), 547.1 (0.48)"}, "edge_eV": {"r²SCAN, whole hole": 531.68, "r²SCAN, half a hole": 531.6, "LAK, whole hole": 531.56}, "mean_energy_eV": {"r²SCAN, whole hole": 539.0, "r²SCAN, half a hole": 539.2, "LAK, whole hole": 538.92}}, {"O": "atom 125", "neighbours_(and_how_many_O_each_metal_has)": "Zn at 1.93 Å (4 O), Zn at 1.94 Å (4 O), In at 2.08 Å (5 O), In at 2.37 Å (6 O)", "initial-state_shift_in_r²SCAN_eV": 0.13, "cross-section_in_Mb_at_every_0.5_eV_from_528_eV": {"r²SCAN, whole hole": "0.00 0.00 0.00 0.00 0.00 0.01 0.05 0.12 0.24 0.41 0.64 0.80 0.94 1.02 0.98 0.89 0.78 0.71 0.77 0.90 0.91 0.75 0.59 0.52 0.49 0.46 0.45 0.42 0.39 0.39 0.38 0.35 0.32 0.31 0.29 0.28 0.32 0.35 0.35 0.36 0.38"}, "peaks_in_eV_(and_Mb)": {"r²SCAN, whole hole": "534.5 (1.02), 537.8 (0.93)", "r²SCAN, half a hole": "534.6 (1.04), 537.7 (1.21)", "LAK, whole hole": "534.4 (1.01), 537.8 (0.89)"}, "edge_eV": {"r²SCAN, whole hole": 532.05, "r²SCAN, half a hole": 531.97, "LAK, whole hole": 531.98}, "mean_energy_eV": {"r²SCAN, whole hole": 538.45, "r²SCAN, half a hole": 538.69, "LAK, whole hole": 538.4}}, {"O": "atom 96", "neighbours_(and_how_many_O_each_metal_has)": "Ga at 2.05 Å (5 O), In at 2.11 Å (5 O), In at 2.24 Å (6 O), In at 2.29 Å (6 O)", "initial-state_shift_in_r²SCAN_eV": 0.21, "cross-section_in_Mb_at_every_0.5_eV_from_528_eV": {"r²SCAN, whole hole": "0.00 0.00 0.00 0.00 0.00 0.02 0.07 0.17 0.34 0.66 1.05 1.14 0.93 0.82 0.73 0.61 0.58 0.58 0.61 0.69 0.76 0.77 0.76 0.68 0.60 0.55 0.54 0.51 0.41 0.33 0.32 0.31 0.31 0.30 0.28 0.30 0.32 0.32 0.32 0.33 0.37"}, "peaks_in_eV_(and_Mb)": {"r²SCAN, whole hole": "533.3 (1.16), 538.4 (0.77)", "r²SCAN, half a hole": "533.2 (1.05), 534.4 (1.00), 538.8 (0.95)", "LAK, whole hole": "533.3 (1.12), 538.2 (0.74)"}, "edge_eV": {"r²SCAN, whole hole": 531.78, "r²SCAN, half a hole": 531.6, "LAK, whole hole": 531.77}, "mean_energy_eV": {"r²SCAN, whole hole": 538.26, "r²SCAN, half a hole": 538.42, "LAK, whole hole": 538.27}}, {"O": "atom 157", "neighbours_(and_how_many_O_each_metal_has)": "Zn at 1.97 Å (4 O), In at 2.17 Å (5 O), In at 2.25 Å (6 O), In at 2.33 Å (6 O)", "initial-state_shift_in_r²SCAN_eV": -0.01, "cross-section_in_Mb_at_every_0.5_eV_from_528_eV": {"r²SCAN, whole hole": "0.00 0.00 0.00 0.00 0.01 0.03 0.13 0.28 0.46 0.72 0.97 1.00 0.83 0.74 0.71 0.76 0.87 0.85 0.75 0.72 0.69 0.56 0.49 0.52 0.52 0.48 0.42 0.34 0.31 0.34 0.38 0.38 0.36 0.34 0.30 0.27 0.27 0.28 0.30 0.33 0.36"}, "peaks_in_eV_(and_Mb)": {"r²SCAN, whole hole": "533.3 (1.03), 536.2 (0.88), 539.7 (0.53), 543.2 (0.38)", "r²SCAN, half a hole": "533.3 (1.14), 536.1 (1.01), 542.9 (0.48)", "LAK, whole hole": "533.3 (1.01), 536.1 (0.85), 539.7 (0.51), 543.2 (0.38)"}, "edge_eV": {"r²SCAN, whole hole": 531.4, "r²SCAN, half a hole": 531.29, "LAK, whole hole": 531.36}, "mean_energy_eV": {"r²SCAN, whole hole": 538.03, "r²SCAN, half a hole": 538.17, "LAK, whole hole": 538.01}}, {"O": "atom 106", "neighbours_(and_how_many_O_each_metal_has)": "In at 2.06 Å (5 O), In at 2.09 Å (5 O), In at 2.11 Å (5 O)", "initial-state_shift_in_r²SCAN_eV": -0.46, "cross-section_in_Mb_at_every_0.5_eV_from_528_eV": {"r²SCAN, whole hole": "0.00 0.00 0.00 0.00 0.02 0.07 0.21 0.43 0.60 0.73 0.80 0.77 0.72 0.69 0.67 0.62 0.53 0.49 0.56 0.66 0.72 0.71 0.70 0.68 0.59 0.50 0.45 0.43 0.41 0.38 0.37 0.39 0.39 0.36 0.32 0.29 0.29 0.29 0.30 0.34 0.37"}, "peaks_in_eV_(and_Mb)": {"r²SCAN, whole hole": "533.0 (0.80), 538.2 (0.72)", "r²SCAN, half a hole": "533.3 (0.85), 539.1 (0.86), 543.4 (0.50)", "LAK, whole hole": "532.9 (0.76), 538.1 (0.70)"}, "edge_eV": {"r²SCAN, whole hole": 531.1, "r²SCAN, half a hole": 530.9, "LAK, whole hole": 531.0}, "mean_energy_eV": {"r²SCAN, whole hole": 538.28, "r²SCAN, half a hole": 538.42, "LAK, whole hole": 538.22}}, {"O": "atom 94", "neighbours_(and_how_many_O_each_metal_has)": "Zn at 2.05 Å (6 O), In at 2.11 Å (5 O), In at 2.15 Å (5 O), In at 2.25 Å (6 O)", "initial-state_shift_in_r²SCAN_eV": -0.28, "cross-section_in_Mb_at_every_0.5_eV_from_528_eV": {"r²SCAN, whole hole": "0.00 0.00 0.00 0.00 0.01 0.03 0.07 0.15 0.28 0.48 0.72 0.94 1.01 0.99 0.87 0.69 0.67 0.76 0.80 0.76 0.72 0.73 0.72 0.63 0.54 0.52 0.48 0.43 0.41 0.40 0.38 0.35 0.30 0.27 0.27 0.27 0.28 0.30 0.34 0.40 0.41"}, "peaks_in_eV_(and_Mb)": {"r²SCAN, whole hole": "534.0 (1.01), 536.9 (0.80)", "r²SCAN, half a hole": "534.0 (1.02), 536.8 (0.93), 538.6 (0.98)", "LAK, whole hole": "534.2 (1.01), 536.9 (0.75)"}, "edge_eV": {"r²SCAN, whole hole": 531.9, "r²SCAN, half a hole": 531.78, "LAK, whole hole": 531.85}, "mean_energy_eV": {"r²SCAN, whole hole": 538.36, "r²SCAN, half a hole": 538.57, "LAK, whole hole": 538.34}}, {"O": "atom 158", "neighbours_(and_how_many_O_each_metal_has)": "Ga at 1.79 Å (4 O), Zn at 1.90 Å (4 O), In at 2.06 Å (6 O)", "initial-state_shift_in_r²SCAN_eV": 0.15, "cross-section_in_Mb_at_every_0.5_eV_from_528_eV": {"r²SCAN, whole hole": "0.00 0.00 0.00 0.00 0.00 0.00 0.02 0.06 0.13 0.25 0.50 0.80 1.02 1.05 0.91 0.80 0.76 0.76 0.72 0.66 0.68 0.80 0.87 0.82 0.69 0.56 0.48 0.40 0.33 0.31 0.35 0.38 0.35 0.32 0.31 0.34 0.38 0.39 0.40 0.41 0.40"}, "peaks_in_eV_(and_Mb)": {"r²SCAN, whole hole": "534.3 (1.07), 539.0 (0.87), 543.5 (0.38)", "r²SCAN, half a hole": "534.6 (1.04), 539.1 (1.05), 543.1 (0.48)", "LAK, whole hole": "534.2 (1.04), 539.0 (0.84), 543.6 (0.36)"}, "edge_eV": {"r²SCAN, whole hole": 532.49, "r²SCAN, half a hole": 532.47, "LAK, whole hole": 532.46}, "mean_energy_eV": {"r²SCAN, whole hole": 538.79, "r²SCAN, half a hole": 539.11, "LAK, whole hole": 538.77}}, {"O": "atom 166", "neighbours_(and_how_many_O_each_metal_has)": "In at 2.06 Å (6 O), In at 2.07 Å (5 O), In at 2.18 Å (6 O)", "initial-state_shift_in_r²SCAN_eV": -0.06, "cross-section_in_Mb_at_every_0.5_eV_from_528_eV": {"r²SCAN, whole hole": "0.00 0.00 0.00 0.00 0.02 0.09 0.23 0.49 0.70 0.82 0.98 0.96 0.72 0.53 0.52 0.55 0.55 0.59 0.68 0.70 0.59 0.50 0.48 0.50 0.52 0.52 0.47 0.41 0.37 0.35 0.34 0.33 0.32 0.32 0.34 0.38 0.41 0.40 0.40 0.43 0.45"}, "peaks_in_eV_(and_Mb)": {"r²SCAN, whole hole": "533.2 (1.00), 537.3 (0.71), 540.3 (0.53)", "r²SCAN, half a hole": "533.5 (1.16), 537.2 (0.86), 539.8 (0.65)", "LAK, whole hole": "533.2 (0.99), 537.2 (0.67), 540.4 (0.50)"}, "edge_eV": {"r²SCAN, whole hole": 531.05, "r²SCAN, half a hole": 530.89, "LAK, whole hole": 530.98}, "mean_energy_eV": {"r²SCAN, whole hole": 538.29, "r²SCAN, half a hole": 538.3, "LAK, whole hole": 538.26}}], "mean_spectrum_of_those_atoms": {"cross-section_in_Mb_at_every_0.5_eV_from_528_eV": {"r²SCAN, whole hole": "0.00 0.00 0.00 0.00 0.01 0.04 0.11 0.24 0.38 0.56 0.78 0.90 0.90 0.85 0.77 0.69 0.67 0.67 0.70 0.73 0.72 0.68 0.66 0.63 0.58 0.53 0.48 0.42 0.38 0.37 0.37 0.36 0.34 0.33 0.32 0.33 0.34 0.35 0.36 0.38 0.40", "r²SCAN, half a hole": "0.00 0.00 0.00 0.01 0.03 0.08 0.16 0.26 0.38 0.55 0.76 0.90 0.94 0.91 0.84 0.78 0.76 0.79 0.85 0.90 0.87 0.83 0.83 0.81 0.74 0.67 0.60 0.52 0.48 0.47 0.47 0.44 0.41 0.38 0.37 0.38 0.39 0.40 0.41 0.43 0.44", "LAK, whole hole": "0.00 0.00 0.00 0.00 0.01 0.05 0.13 0.26 0.39 0.57 0.79 0.90 0.88 0.83 0.74 0.67 0.65 0.65 0.67 0.70 0.69 0.65 0.63 0.60 0.55 0.50 0.46 0.41 0.37 0.36 0.36 0.36 0.34 0.32 0.31 0.32 0.33 0.35 0.36 0.38 0.39"}, "peaks_in_eV_(and_Mb)": {"r²SCAN, whole hole": "533.7 (0.91), 537.7 (0.73)", "r²SCAN, half a hole": "534.1 (0.94), 537.5 (0.90)", "LAK, whole hole": "533.6 (0.91), 537.6 (0.70)"}, "edge_eV": {"r²SCAN, whole hole": 531.54, "r²SCAN, half a hole": 531.44, "LAK, whole hole": 531.48}, "mean_energy_eV": {"r²SCAN, whole hole": 538.44, "r²SCAN, half a hole": 538.61, "LAK, whole hole": 538.4}}, "run_times": ["r²SCAN ground state, with core levels and field gradients, in VASP (174 atoms): 475 s on 16 vCPUs (Intel Xeon).", "r²SCAN single point with a core hole, and its absorption at that density, in VASP, 8 runs (174 atoms): 1,543 to 5,601 s each on 16 vCPUs (AMD EPYC, Intel Xeon).", "r²SCAN single point with half a core hole, and its absorption at that density, in VASP, 8 runs (174 atoms): 1,794 to 3,002 s each on 16 vCPUs (AMD EPYC, Intel Xeon).", "LAK single point with a core hole, and its absorption at that density, in VASP, 8 runs (174 atoms): 1,583 to 2,616 s each on 16 vCPUs (AMD EPYC, Intel Xeon).", "LAK ground state, with core levels and field gradients, in VASP (174 atoms): 956 s on 16 vCPUs (AMD EPYC)."]}